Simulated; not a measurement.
{"formula": "RhSi", "space_group": "P2_1/c", "property": "relaxed structure and ground state", "method": {"name": "r²SCAN", "program": "ABINIT 10.8.3", "in_general": "The crystal is relaxed with density functional theory in ABINIT, a plane-wave PAW code, using r²SCAN, a meta-GGA functional, with spin. DFT starts from a learned potential's guess (PET-MAD or PET-OMat) where that lies near the starting structure, and from the starting structure too where the guess goes far. A few collinear magnetic orders are tried wherever a moment survives, and the relaxation keeps the starting symmetry unless such an order lowers it. All this is at 0 K, for perfectly ordered crystals, without zero-point energy, spin–orbit coupling, a Hubbard U or long-range dispersion forces. ABINIT's PAW files are the JTH set, which was made with PBE."}, "structure": {"cell": {"a": 4.564, "b": 4.567, "c": 5.591, "beta": 114.8}, "sites": [["Rh", "4e", 0.2001, 0.143, 0.3797], ["Si", "4e", 0.2845, 0.6459, 0.5546]], "relaxed_in": "r²SCAN", "starting_structure": "a measured one from the Crystallography Open Database", "before_relaxation": {"space_group": "P2_1/c", "cell": {"a": 4.588, "b": 4.568, "c": 5.535, "beta": 115.92}, "sites": [["Rh", "4e", 0.1994, 0.1499, 0.3994], ["Si", "4e", 0.303, 0.638, 0.606]]}}, "values": {"volume_Å3_per_atom": 13.22, "density_g_per_cm3": 8.23, "formation_energy_eV_per_atom": -0.817, "band_gap_eV": 0.0, "magnetic_order": "none"}, "measured": ["Measured at an unlisted temperature: a = 4.588 Å, b = 4.568 Å, c = 5.535 Å and β = 115.92° (Schellenberg et al., Journal of the Less-Common Metals 109, 261, 1985; COD 1540903). The relaxed volume is 1.4% larger. In the measured cell, the relaxed fractional coordinates put every atom within 0.27 Å of its measured place."], "notes_on_the_results": {"notes": ["Relaxed RhSi: space group P2_1/c, 8 atoms in the primitive cell, 13.22 Å³ per atom, 8.23 g/cm³", "Neighbours: Rh has 7 Si (6 at 2.40 to 2.58 and 1 at 3.05 Å) and 6 Rh at 2.81 to 2.99 Å. Si has 7 Rh (6 at 2.40 to 2.58 and 1 at 3.05 Å) and 4 Si (1 at 2.65, 1 at 2.75 and 2 at 2.95 Å).", "DFT ends in this structure both from the starting structure and from a learned potential's guess.", "Formation energy: −0.817 eV per atom, from fcc Rh (space group Fm-3m) and Si (space group Fd-3m).", "Magnetism: no moments. No lower state came from starting with parallel spins.", "Band gap (r²SCAN): none, as the valence and conduction bands overlap, by at least 0.41 eV. The density of states at the Fermi level, averaged over about 0.1 eV, is 0.07 per eV per atom."]}, "run_times": {"this_calculation": ["ABINIT, r²SCAN single point, 5 runs (8 atoms): from 2.0 min (48 k-points, spin-polarised, light settings) to 4.8 min (252 k-points, spin-polarised, light settings) on 16 vCPUs (Intel Xeon), summing to 15 min.", "The learned potential PET-OMat, finite-difference Hessian to precondition DFT's relaxation, 3 runs (8 atoms): 9 to 13 s each on 4 vCPUs, summing to 32 s.", "ABINIT, r²SCAN relaxation, 3 runs (8 atoms): from 2.0 min (72 k-points, 2 steps) to 8.4 min (48 k-points, 7 steps) on 16 vCPUs (Intel Xeon), summing to 15 min.", "ABINIT, r²SCAN single point with band energies (8 atoms, 420 k-points, bands at 1,441 k-points): 90 min on 16 vCPUs (Intel Xeon).", "Together these used 32 vCPU-hours."]}}